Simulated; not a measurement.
{"formula": "EuPdTl2", "space_group": "Cmcm", "property": "magnetic moments under pressure", "method": {"name": "r²SCAN, from cells of slightly less and more volume with the shape and atoms relaxed, at 0 K", "program": "dft", "known_error": "In our tests of r²SCAN on three strongly magnetic metals, the net moment's fall with pressure was within 12% of the measured one in two of them, but three times too small in YFe₂, and in 29 crystals whose d ln m/d ln V was 1 or more, another meta-GGA found no magnetic order in half, and typically differed by a factor of two in the rest."}, "notes": ["The values leave out spin–orbit coupling.", "The remaining notes are on the crystal's structure and ground state.", "r²SCAN puts Eu's filled 4f levels too high, which narrows the gap of a compound of divalent Eu or closes it, and its volume can be 5% too small.", "r²SCAN can choose the wrong magnetic order in a metal."], "caution": "The crystal's structure or ground state is in some doubt; see the notes after the results.", "values": {"log_moment_slope_with_log_volume": 0.04, "hydrostatic_bulk_modulus_GPa": 54.1}, "structure": {"cell": {"a": 4.473, "b": 10.915, "c": 8.168}, "sites": [["Eu", "4c", 0, 0.0676, 0.25], ["Pd", "4c", 0, 0.7834, 0.25], ["Tl", "8f", 0, 0.3562, 0.0497]], "relaxed_in": "r²SCAN", "starting_structure": "a measured one from the Crystallography Open Database"}, "ground_state": {"method": "r²SCAN", "program": "dft", "energy_above_hull_meV_per_atom": 0, "magnetic_order": "ferromagnetic", "kind_of_order_is_decided_in_this_method": false}, "notes_on_the_results": {"notes": ["With 2% less and more volume (steps of 0.02 in ln V), and the shape and atoms relaxed, in the same magnetic order, the pressure changes by +1.14 and −1.03 GPa, which is a bulk modulus of 54.1 GPa. Each 1% of volume changes a by −0.11%, b by 0.53% and c by 0.58%.", "The integral of the spin density's size, which is 1.80 μB per atom, changes by −0.12% when squeezed and by +0.06% when stretched, so d ln m/d ln V is 0.04. The net moment changes by −0.012 and +0.006 μB per formula unit.", "The remaining notes are on the crystal's structure and ground state.", "The magnetic order is undecided, since the lowest states are too close to rank with confidence."]}, "run_times": {"this_property": ["r²SCAN relaxation in a fixed cell, 8 runs (8 atoms, 480 k-points, spin-polarised): from 21 s (1 step) to 44 s (4 steps) on 16 vCPUs (AMD EPYC), summing to 4.5 min."]}}